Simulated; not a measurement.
{"formula": "Hf3NiPd2Ga3", "space_group": "P-6", "property": "electric field gradients and quadrupole couplings", "method": {"name": "r²SCAN", "program": "our DFT code", "known_error": "In our tests on 74 crystals, 83 quadrupole couplings of various elements lay typically 10% from the measured ones, and within 25% four times in five, though small ones can be far off."}, "notes": ["The gradients are for atoms at rest. Vzz is the tensor's principal value of largest size. A coupling is the size of eQVzz/h, for the isotope's tabulated quadrupole moment Q (Stone, IAEA, INDC(NDS)-0833, 2021). A site's number counts its element's sites in the structure's order.", "Spin–orbit coupling is left out, which can move the gradients at and beside Hf. In our tests it moved some heavy elements' by next to nothing, and Bi's in Bi₂Se₃ by over half.", "The gradient at Ni is less sure than the known error says. In our repeats of gradients over 0.3 × 10²¹ V/m² that passed our other checks, our DFT code's and VASP's sizes differed by over a quarter at 17 of 48 sites of Ni and 12 of 44 of Ir, against 4% of all others."], "caution": "Some of these results are doubtful; see the notes after them.", "values": {"sites": {"Hf1": {"Vzz_1e21_V_per_m2": 10.6, "asymmetry": 0.34, "isotope": "177Hf", "quadrupole_coupling_size_MHz": 862, "highest_NQR_line_MHz": 183}, "Hf2": {"Vzz_1e21_V_per_m2": 10.3, "asymmetry": 1.0, "isotope": "177Hf", "quadrupole_coupling_size_MHz": 838, "highest_NQR_line_MHz": 160}, "Ni": {"Vzz_1e21_V_per_m2": 0.88, "asymmetry": 0.0, "isotope": "61Ni", "quadrupole_coupling_size_MHz": 3.46, "highest_NQR_line_MHz": 1.73}, "Pd1": {"Vzz_1e21_V_per_m2": 6.2, "asymmetry": 0.0, "isotope": "105Pd", "quadrupole_coupling_size_MHz": 98.9, "highest_NQR_line_MHz": 29.7}, "Pd2": {"Vzz_1e21_V_per_m2": 7.6, "asymmetry": 0.0, "isotope": "105Pd", "quadrupole_coupling_size_MHz": 121, "highest_NQR_line_MHz": 36.4}, "Pd3": {"Vzz_1e21_V_per_m2": 9.56, "asymmetry": 0.0, "isotope": "105Pd", "quadrupole_coupling_size_MHz": 153, "highest_NQR_line_MHz": 45.8}, "Ga": {"Vzz_1e21_V_per_m2": 3.45, "asymmetry": 0.99, "isotope": "69Ga", "quadrupole_coupling_size_MHz": 14.3, "highest_NQR_line_MHz": 8.22}}}, "structure": {"cell": {"a": 7.061, "c": 6.842}, "sites": [["Hf", "3j", 0.303, 0.0553, 0], ["Hf", "3k", 0.3357, 0.0681, 0.5], ["Ni", "2g", 0, 0, 0.2817], ["Pd", "1c", "1/3", "2/3", 0], ["Pd", "1d", "1/3", "2/3", 0.5], ["Pd", "2i", "2/3", "1/3", 0.2269], ["Ga", "6l", 0.063, 0.6704, 0.2506]], "relaxed_in": "r²SCAN", "starting_structure": "a guess, made by putting other elements into another crystal's structure, and relaxing or resizing it with learned potentials"}, "ground_state": {"method": "r²SCAN", "program": "our DFT code", "energy_above_hull_meV_per_atom": 3, "magnetic_order": "none"}, "notes_on_the_results": {"notes": ["By Löwdin's projections, Ga's p orbital along the axis of Vzz holds 0.81 electrons, and the two across it 0.89 each on average. These counts move charge from anions to cations, so they compare only between sites with like neighbours, and to about 0.03 electron. In our tests an imbalance of under 0.2 electron followed the gradient poorly.", "The gradient at Pd1, Pd2 and Pd3 is what is left of large parts that cancel. In our repeats of gradients over 0.3 × 10²¹ V/m² that passed our other checks, our DFT code's and VASP's sizes differed by over a quarter at 3 of 36 sites of Pd and 12 of 55 of Pt.", "At Hf1, Hf2, Ni, Pd1, Pd2 and Pd3, a coarser mesh of k-points may change the gradient by up to a quarter, or by 0.04 × 10²¹ V/m² where it is small.", "Where the asymmetry is near 1, Vzz's sign and axis say little."]}, "run_times": {"this_property": ["Our DFT code, r²SCAN single point with electric field gradients, 2 runs (18 atoms): 30 s (392 k-points) and 58 s (810 k-points) on 16 vCPUs (Intel Xeon).", "Our DFT code, r²SCAN single point (18 atoms, 392 k-points): 40 s on 16 vCPUs (Intel Xeon).", "Together these used 34 vCPU-minutes."]}}